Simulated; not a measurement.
{"formula": "TiNb14In", "space_group": "P4/mmm", "property": "orbital make-up of the electronic states", "method": {"name": "r²SCAN, with Löwdin's projections of the states", "program": "our DFT code", "known_error": "In our tests on 61 crystals, our DFT code and VASP agreed within 0.05 eV on a centre and 1 point on a share nine times in ten, but another choice of orbitals often changes a share by 10 to 60% of itself, and typically moves a centre by 0.1 eV, or by 0.3 for an early metal's d and 0.7 for a metal's p."}, "notes": ["Our DFT code projects the states on free atoms' orbitals, made orthogonal by Löwdin's method, and our own script averages over energy, so counts and shares are approximate.", "A shell's centre is the mean energy of the middle 80% of its filled states, over all its element's atoms, and its marks are the means around their 10% and 90% points. Its count includes its share of the bonds, so a formally empty shell has one too.", "Energies are from the Fermi level, and states are counted down to −17 eV. A shell may have gaps between its marks, so its centre is a mean and needn't be a level. Weight in a distant band can pull a mark far out, and the centre too.", "Densities of states are of both spins, and are converged to about 5%, except beside narrow peaks and in dips. Those at the Fermi level are averaged over about 0.1 eV, so beside a steep edge they take in its tail.", "The rest of the states lies in shells that aren't named, such as most elements' outer s, or in no orbital, as between the atoms. Most metals' empty p shells aren't projected on, so their neighbours' counts and shares take in part of that weight.", "These states are calculated without spin–orbit coupling, which would split In 5p."], "structure": {"cell": {"a": 6.631, "c": 6.613}, "sites": [["Ti", "1a", 0, 0, 0], ["Nb", "1b", 0, 0, 0.5], ["Nb", "1d", 0.5, 0.5, 0.5], ["Nb", "2e", 0, 0.5, 0.5], ["Nb", "2f", 0, 0.5, 0], ["Nb", "8r", 0.2438, 0.2438, 0.2589], ["In", "1c", 0.5, 0.5, 0]], "relaxed_in": "r²SCAN", "starting_structure": "a calculated one from the Alexandria database"}, "values": {"filled_shells": {"Ti 3d": {"electrons_per_atom": 2.8, "centre_eV": -1.21, "lower_mark_eV": -2.8, "upper_mark_eV": -0.2}, "Nb 4d": {"electrons_per_atom": 4.2, "centre_eV": -1.73, "lower_mark_eV": -3.4, "upper_mark_eV": -0.4}, "In 5s": {"electrons_per_atom": 1.0, "centre_eV": -6.68, "lower_mark_eV": -7.2, "upper_mark_eV": -3.6}, "In 5p": {"electrons_per_atom": 2.4, "centre_eV": -2.69, "lower_mark_eV": -4.4, "upper_mark_eV": -0.6}}, "states_at_the_fermi_level_per_eV_per_atom": 1.12, "mean_states_per_eV_per_atom_in_ranges_from_the_fermi_level": {"−1.5 to 0 eV": 1.35, "−0.3 to 0 eV": 1.25, "0 to 0.3 eV": 1.06, "0 to 1.5 eV": 0.74}, "shares_at_the_fermi_level_percent": {"Nb 4d": 78, "Ti 3d": 7, "In 5p": 2, "the rest": 13}, "states_at_the_fermi_level_per_eV_per_atom_of_its_element": {"Ti 3d": 1.24, "Nb 4d": 1.0, "In 5s": 0.044, "In 5p": 0.35}}, "ground_state": {"method": "r²SCAN", "program": "our DFT code", "energy_above_hull_meV_per_atom": 29, "magnetic_order": "none"}, "notes_on_the_results": {"notes": ["Within 1.5 eV of the Fermi level the density of states, per eV and atom and averaged over about 0.1 eV, is highest (1.78) at −1.40 eV. It stays above half of that from −2.08 to +0.33 eV, which reaches beyond those 1.5 eV. Within 1.5 eV of the Fermi level it is lowest (0.41) at +1.20 eV."]}, "run_times": {"this_property": ["Our DFT code, r²SCAN single point with density of states (16 atoms, 6×6×6 k-mesh, 10×10×10 k-mesh for the density of states): 26 s on 16 vCPUs (AMD EPYC)."]}}